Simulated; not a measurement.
{"formula": "C17H13F3O2S", "space_group": "P-1", "property": "Bader charges", "method": {"name": "r²SCAN+rVV10, with Bader's analysis of the density", "program": "our DFT code", "known_error": "In our tests on over 100 crystals, our DFT code's and VASP's mean charges of an element differed by 0.01 e in the median, and by about 0.3 e at most, in perchlorates, where our DFT code's match a calculation with all the electrons."}, "notes": ["Sites are numbered by element in the order of the structure's list, and are given only where an element's atoms differ by 0.05 e or more.", "A Bader charge is not an oxidation state: in a salt it's usually smaller, and in an alloy it also counts how the atoms share the space.", "Our own script averages the atoms' charges, and gives any maximum of the density on a bond between two like atoms of a non-metal or metalloid to those atoms.", "The remaining notes are on the crystal's structure and ground state.", "In a crystal of molecules, the gap in r²SCAN+rVV10 was typically 35 to 45% narrower than by G₀W₀ in our tests."], "structure": {"cell": {"a": 6.083, "b": 9.747, "c": 13.046, "alpha": 76.27, "beta": 86.35, "gamma": 88.94}, "sites": [["C", "2i", 0.004, 0.2298, 0.4447], ["C", "2i", 0.0123, 0.0342, 0.8406], ["C", "2i", 0.0225, 0.2195, 0.1302], ["C", "2i", 0.0601, 0.7483, 0.3743], ["C", "2i", 0.0634, 0.2863, 0.528], ["C", "2i", 0.0896, 0.8272, 0.1611], ["C", "2i", 0.1115, 0.0894, 0.1241], ["C", "2i", 0.1755, 0.8588, 0.5438], ["C", "2i", 0.1932, 0.7691, 0.8288], ["C", "2i", 0.2302, 0.0228, 0.8021], ["C", "2i", 0.2391, 0.807, 0.0858], ["C", "2i", 0.2432, 0.836, 0.3646], ["C", "2i", 0.2522, 0.3826, 0.5123], ["C", "2i", 0.2852, 0.6302, 0.8167], ["C", "2i", 0.2998, 0.8906, 0.4479], ["C", "2i", 0.3189, 0.8923, 0.7971], ["C", "2i", 0.3716, 0.6755, 0.0935], ["H", "2i", 0.1014, 0.2575, 0.3703], ["H", "2i", 0.1224, 0.3138, 0.1038], ["H", "2i", 0.2175, 0.9022, 0.609], ["H", "2i", 0.2315, 0.6052, 0.7447], ["H", "2i", 0.2729, 0.8887, 0.0143], ["H", "2i", 0.2809, 0.0829, 0.0945], ["H", "2i", 0.2294, 0.5443, 0.8827], ["H", "2i", 0.3275, 0.1182, 0.7756], ["H", "2i", 0.3418, 0.8608, 0.2906], ["H", "2i", 0.4432, 0.9582, 0.4372], ["H", "2i", 0.4647, 0.6311, 0.8108], ["H", "2i", 0.4883, 0.885, 0.767], ["H", "2i", 0.5082, 0.4509, 0.4252], ["O", "2i", 0.2844, 0.4546, 0.5761], ["O", "2i", 0.3803, 0.3853, 0.427], ["S", "2i", 0.0058, 0.3165, 0.7357], ["F", "2i", 0.2524, 0.5618, 0.0876], ["F", "2i", 0.476, 0.6385, 0.1843], ["F", "2i", 0.4701, 0.3071, 0.986]], "relaxed_in": "r²SCAN+rVV10", "starting_structure": "a measured one from the Crystallography Open Database"}, "values": {"mean_charges_e": {"C": 0.17, "H": 0.11, "O": -1.23, "S": 0.24, "F": -0.68}, "charges_of_unlike_sites_e": {"C1": -0.02, "C2": -0.01, "C3": -0.04, "C4": -0.17, "C5": 0.01, "C6": -0.15, "C7": -0.04, "C8": -0.01, "C9": -0.01, "C10": -0.06, "C11": 0.0, "C12": 0.0, "C13": 1.65, "C14": -0.01, "C15": -0.03, "C16": -0.05, "C17": 1.82, "H1": 0.09, "H2": 0.07, "H3": 0.07, "H4": 0.05, "H5": 0.1, "H6": 0.06, "H7": 0.04, "H8": 0.06, "H9": 0.06, "H10": 0.05, "H11": 0.03, "H12": 0.04, "H13": 0.66}, "mean_basin_volumes_Å3": {"C": 10.2, "H": 6.3, "O": 17.8, "S": 24.1, "F": 15.4}}, "ground_state": {"method": "r²SCAN+rVV10", "program": "our DFT code", "energy_above_hull_meV_per_atom": 220, "magnetic_order": "none"}, "notes_on_the_results": {"notes": ["The basins leave out 3% of the cell, where the density is under 0.001 electrons per bohr³.", "The remaining notes are on the crystal's structure and ground state.", "Its volume ends 6% smaller than in the measured structure from which it began. The calculation leaves out thermal and zero-point expansion."]}, "run_times": {"this_property": ["Our DFT code, r²SCAN+rVV10 single point with Bader charges (72 atoms, 64 k-points): 81 s on 16 vCPUs (Intel Xeon)."]}}